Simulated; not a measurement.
{"material": "TiAl(101) on TaB(111) (CrB structure)", "family": "metal films on borides", "design": {"metal": "TiAl(101)", "substrate": "TaB(111)"}, "interface": "TiAl(101) on TaB(111) (CrB structure)", "metal_structure": "L1₀", "model": "A clean film on a clean face, at 0 K. It is strained to a common cell with at least six of its atoms to a layer, and never to a smaller one or a multiple of that, even where the two lattices match, so it usually meets the face at many different sites. The work of adhesion is the work to part them, or twice the metal's surface energy if that is less. The contact angle follows from it by the Young–Dupré equation.", "method": "r²SCAN+rVV10 with PAW at 450 eV, in the DFT code. The learned potential PET-MAD searched for the face's reconstruction and the film's placing, and DFT relaxed the lowest that it found, with the ceramic's lower half held and the film's outer layers rigid. There is no dipole correction. Each material's crystal and surface energy, and an insulator's band edges, were calculated once beforehand, and aren't among this design's timed runs.", "check_against_measurements": {"summary": "The work of adhesion was compared with published wetting, mostly read at second hand (Samsonov 1973, Passerone 2006 and 2007, and others). Nearly all is of liquid drops, whose works were divided by 0.78, the median ratio of the liquids' measured tensions to the calculated surface energies. On 18 pairs, changes were 1.21 J/m² off, against 1.36 for predicting none. All 18 were calculated to wet fully, though 13 were measured at over 90°, perhaps on oxidised faces. Each value is then twice the metal's surface energy, whatever the substrate. With one disputed pair, Cu on TiB₂, the method is no better than predicting no change. The height is unchecked. Those pairs are all on TiB₂, ZrB₂ and HfB₂, so the other borides are unchecked, as are films of Sb, Bi and compounds.", "properties": {"work of adhesion": {"bar": "missed, with an error in a change of 1.21 J/m² where at most 0.45 was allowed, and 55% of signs right where 80% were needed", "least_change_taken_as_resolved": "1.3 J/m²"}}}, "warnings": ["The film is perfectly ordered, and none of its elements is let gather at a face. Its contact angle is only formal."], "work_of_adhesion_J_per_m2": 4.05, "work_to_part_J_per_m2": 4.05, "work_to_part_before_sides_relax_J_per_m2": 4.62, "work_to_part_by_PET_MAD_J_per_m2": 3.74, "given_back_as_sides_relax_J_per_m2": {"film": 0.34, "ceramic": 0.23}, "contact_angle_degrees": 12, "metal_surface_energy_J_per_m2": 2.05, "ceramic_surface_energy_mean_of_both_faces_J_per_m2": 3.65, "first_layer_above_highest_ceramic_atom_angstrom": 1.89, "first_layer_to_nearest_ceramic_atom": {"Al–B": {"least_angstrom": 2.17, "mean_angstrom": 2.8, "film_atoms": 6, "film_atoms_near_the_least": 3, "near_means_within_angstrom": 0.35}, "Al–Ta": {"least_angstrom": 2.59, "mean_angstrom": 2.77, "film_atoms": 6, "film_atoms_near_the_least": 5, "near_means_within_angstrom": 0.35}, "Ti–B": {"least_angstrom": 2.3, "mean_angstrom": 2.47, "film_atoms": 6, "film_atoms_near_the_least": 5, "near_means_within_angstrom": 0.35}, "Ti–Ta": {"least_angstrom": 2.63, "mean_angstrom": 2.81, "film_atoms": 6, "film_atoms_near_the_least": 5, "near_means_within_angstrom": 0.35}}, "in_the_top_angstrom_of_a_cell_of_the_bare_face": "2 B and 2 Ta", "area_angstrom2": 81.4, "film_principal_strains": [0.0028, -0.0229], "angle_as_laid_between_film_shortest_in_plane_bond_and_face_shortest_repeat_degrees": 53.1, "k_mesh": [5, 2, 1], "crystals": ["TaB is indexed in Cmcm, with a = 3.272 Å, b = 8.666 Å, c = 3.150 Å, as DFT relaxed it. It started from the Crystallography Open Database's entry 2310099, which PET-MAD relaxed first.", "TiAl is indexed in P4/mmm, with a = 2.806 Å, c = 4.057 Å, as DFT relaxed it. It started from the Materials Project's entry mp-1953, which PET-MAD relaxed first."], "structure_relaxed_by_PET_MAD": {"cell_angstrom": [[-3.476, 4.393, 0.0], [-11.575, -8.785, 0.0], [0.0, 0.0, 27.341]], "elements": ["B", "B", "B", "B", "Ta", "Ta", "Ta", "Ta", "Ta", "Ta", "Ta", "Ta", "B", "B", "B", "B", "B", "B", "B", "B", "Ta", "Ta", "Ta", "Ta", "Ta", "Ta", "Ta", "Ta", "B", "B", "B", "B", "B", "B", "B", "B", "Ta", "Ta", "Ta", "Ta", "Ta", "Ta", "Ta", "Ta", "B", "B", "B", "B", "B", "B", "B", "B", "Ta", "Ta", "Ta", "Ta", "Ta", "Ta", "Ta", "Ta", "B", "B", "B", "B", "Ti", "Ti", "Ti", "Ti", "Ti", "Ti", "Al", "Al", "Al", "Al", "Al", "Al", "Ti", "Ti", "Ti", "Ti", "Ti", "Ti", "Al", "Al", "Al", "Al", "Al", "Al", "Ti", "Ti", "Ti", "Ti", "Ti", "Ti", "Al", "Al", "Al", "Al", "Al", "Al", "Ti", "Ti", "Ti", "Ti", "Ti", "Ti", "Al", "Al", "Al", "Al", "Al", "Al"], "positions_angstrom": [[-9.2, -0.462, 5.5], [-10.356, -4.854, 5.5], [-3.413, 3.931, 5.5], [-4.569, -0.462, 5.5], [-5.772, -2.515, 5.654], [-10.404, -2.515, 5.654], [-11.56, -6.908, 5.654], [-4.616, 1.878, 5.654], [-8.069, -4.24, 6.122], [-12.701, -4.24, 6.122], [-2.282, 0.153, 6.122], [-6.914, 0.153, 6.122], [-8.163, -1.862, 6.036], [-9.319, -6.254, 6.036], [-2.376, 2.531, 6.036], [-3.531, -1.862, 6.036], [-9.178, -2.756, 7.627], [-10.334, -7.149, 7.627], [-3.39, 1.636, 7.627], [-4.546, -2.756, 7.627], [-9.282, -0.377, 7.821], [-10.438, -4.769, 7.821], [-3.495, 4.016, 7.821], [-4.65, -0.377, 7.821], [-6.927, -2.131, 8.265], [-11.559, -2.131, 8.265], [-12.715, -6.524, 8.265], [-5.771, 2.262, 8.265], [-8.198, -4.145, 8.452], [-12.829, -4.145, 8.452], [-2.41, 0.248, 8.452], [-7.042, 0.248, 8.452], [-8.023, -0.633, 9.871], [-9.159, -5.03, 9.827], [-13.804, -5.032, 9.842], [-3.389, -0.628, 9.861], [-9.271, -2.66, 10.018], [-10.427, -7.055, 10.008], [-3.494, 1.746, 10.045], [-4.651, -2.647, 10.026], [-6.931, -4.389, 10.501], [-11.538, -4.423, 10.393], [-1.149, 0.004, 10.5], [-5.782, 0.006, 10.477], [-7.056, -2.01, 10.654], [-11.663, -2.032, 10.608], [-12.837, -6.415, 10.638], [-5.889, 2.386, 10.683], [-8.039, -2.923, 12.123], [-12.589, -2.925, 12.002], [-2.192, 1.522, 12.124], [-6.877, 1.493, 12.092], [-8.162, -0.546, 12.296], [-9.247, -4.982, 12.221], [-13.868, -4.908, 12.237], [-3.513, -0.526, 12.27], [-5.794, -2.259, 12.608], [-10.395, -2.342, 12.547], [-11.493, -6.681, 12.539], [-4.633, 2.135, 12.686], [-7.051, -4.276, 12.941], [-11.588, -4.309, 12.608], [-1.187, 0.208, 12.925], [-5.872, 0.145, 12.793], [-8.828, -3.44, 14.635], [-5.124, -0.602, 14.866], [-13.095, -6.58, 14.667], [-10.738, -1.285, 14.934], [-6.927, 1.543, 14.53], [-14.769, -4.285, 14.878], [-7.855, -0.999, 15.049], [-4.157, 1.913, 15.229], [-11.852, -3.866, 14.723], [-6.088, -3.255, 15.03], [-2.36, -0.399, 14.835], [-10.082, -6.051, 14.856], [-6.404, -1.602, 17.273], [-2.553, 1.323, 17.206], [-10.28, -4.474, 17.15], [-8.14, 0.594, 17.231], [-4.286, 3.575, 17.292], [-12.058, -2.324, 17.167], [-9.213, -1.954, 17.197], [-5.397, 0.963, 17.241], [-13.077, -4.88, 17.131], [-7.501, -4.137, 17.207], [-3.614, -1.252, 17.159], [-11.367, -7.03, 17.176], [-7.712, -2.539, 19.533], [-3.854, 0.39, 19.533], [-11.571, -5.467, 19.533], [-9.45, -0.343, 19.533], [-5.592, 2.586, 19.533], [-13.309, -3.271, 19.533], [-10.511, -2.905, 19.533], [-6.652, 0.024, 19.533], [-14.369, -5.833, 19.533], [-8.773, -5.101, 19.533], [-4.914, -2.173, 19.533], [-12.631, -8.03, 19.533], [-8.961, -3.486, 21.841], [-5.103, -0.558, 21.841], [-12.819, -6.415, 21.841], [-10.699, -1.29, 21.841], [-6.841, 1.638, 21.841], [-14.557, -4.219, 21.841], [-7.901, -0.924, 21.841], [-4.043, 2.004, 21.841], [-11.759, -3.852, 21.841], [-6.163, -3.12, 21.841], [-2.305, -0.192, 21.841], [-10.021, -6.049, 21.841]]}, "structure_relaxed_by_DFT": {"cell_angstrom": [[-3.476, 4.393, 0.0], [-11.575, -8.785, 0.0], [0.0, 0.0, 27.341]], "elements": ["B", "B", "B", "B", "Ta", "Ta", "Ta", "Ta", "Ta", "Ta", "Ta", "Ta", "B", "B", "B", "B", "B", "B", "B", "B", "Ta", "Ta", "Ta", "Ta", "Ta", "Ta", "Ta", "Ta", "B", "B", "B", "B", "B", "B", "B", "B", "Ta", "Ta", "Ta", "Ta", "Ta", "Ta", "Ta", "Ta", "B", "B", "B", "B", "B", "B", "B", "B", "Ta", "Ta", "Ta", "Ta", "Ta", "Ta", "Ta", "Ta", "B", "B", "B", "B", "Ti", "Ti", "Ti", "Ti", "Ti", "Ti", "Al", "Al", "Al", "Al", "Al", "Al", "Ti", "Ti", "Ti", "Ti", "Ti", "Ti", "Al", "Al", "Al", "Al", "Al", "Al", "Ti", "Ti", "Ti", "Ti", "Ti", "Ti", "Al", "Al", "Al", "Al", "Al", "Al", "Ti", "Ti", "Ti", "Ti", "Ti", "Ti", "Al", "Al", "Al", "Al", "Al", "Al"], "positions_angstrom": [[-9.2, -0.462, 5.5], [-10.356, -4.854, 5.5], [-3.413, 3.931, 5.5], [-4.569, -0.462, 5.5], [-5.772, -2.515, 5.654], [-10.404, -2.515, 5.654], [-11.56, -6.908, 5.654], [-4.616, 1.878, 5.654], [-8.069, -4.24, 6.122], [-12.701, -4.24, 6.122], [-2.282, 0.153, 6.122], [-6.914, 0.153, 6.122], [-8.163, -1.862, 6.036], [-9.319, -6.254, 6.036], [-2.376, 2.531, 6.036], [-3.531, -1.862, 6.036], [-9.178, -2.756, 7.627], [-10.334, -7.149, 7.627], [-3.39, 1.636, 7.627], [-4.546, -2.756, 7.627], [-9.282, -0.377, 7.821], [-10.438, -4.769, 7.821], [-3.495, 4.016, 7.821], [-4.65, -0.377, 7.821], [-6.927, -2.131, 8.265], [-11.559, -2.131, 8.265], [-12.715, -6.524, 8.265], [-5.771, 2.262, 8.265], [-8.198, -4.145, 8.452], [-12.829, -4.145, 8.452], [-2.41, 0.248, 8.452], [-7.042, 0.248, 8.452], [-8.032, -0.629, 9.86], [-9.169, -5.032, 9.828], [-13.803, -5.03, 9.847], [-3.397, -0.626, 9.854], [-9.293, -2.656, 10.018], [-10.441, -7.054, 10.0], [-3.503, 1.752, 10.044], [-4.669, -2.641, 10.028], [-6.943, -4.378, 10.489], [-11.543, -4.406, 10.401], [-1.152, 0.012, 10.486], [-5.789, 0.019, 10.469], [-7.069, -1.993, 10.642], [-11.678, -2.016, 10.608], [-12.839, -6.405, 10.635], [-5.896, 2.399, 10.67], [-8.05, -2.912, 12.119], [-12.608, -2.928, 12.014], [-2.2, 1.52, 12.128], [-6.886, 1.508, 12.09], [-8.169, -0.524, 12.271], [-9.254, -4.979, 12.216], [-13.875, -4.918, 12.246], [-3.524, -0.524, 12.253], [-5.802, -2.242, 12.582], [-10.406, -2.315, 12.544], [-11.49, -6.682, 12.524], [-4.629, 2.145, 12.656], [-7.066, -4.246, 12.938], [-11.578, -4.302, 12.627], [-1.191, 0.198, 12.917], [-5.877, 0.151, 12.792], [-8.84, -3.431, 14.594], [-5.158, -0.583, 14.85], [-13.106, -6.569, 14.651], [-10.77, -1.27, 14.926], [-6.967, 1.563, 14.48], [-14.794, -4.298, 14.85], [-7.877, -0.991, 15.002], [-4.196, 1.936, 15.202], [-11.844, -3.883, 14.737], [-6.114, -3.234, 14.998], [-2.392, -0.377, 14.817], [-10.08, -6.059, 14.817], [-6.426, -1.623, 17.252], [-2.57, 1.338, 17.184], [-10.282, -4.481, 17.127], [-8.159, 0.574, 17.183], [-4.304, 3.584, 17.276], [-12.071, -2.327, 17.142], [-9.225, -1.962, 17.161], [-5.404, 0.954, 17.213], [-13.093, -4.879, 17.099], [-7.506, -4.146, 17.178], [-3.628, -1.25, 17.129], [-11.367, -7.025, 17.13], [-7.72, -2.547, 19.492], [-3.862, 0.381, 19.492], [-11.579, -5.476, 19.492], [-9.458, -0.351, 19.492], [-5.6, 2.578, 19.492], [-13.317, -3.279, 19.492], [-10.518, -2.913, 19.492], [-6.66, 0.015, 19.492], [-14.377, -5.841, 19.492], [-8.78, -5.109, 19.492], [-4.922, -2.181, 19.492], [-12.639, -8.038, 19.492], [-8.969, -3.495, 21.8], [-5.111, -0.566, 21.8], [-12.827, -6.423, 21.8], [-10.707, -1.298, 21.8], [-6.848, 1.63, 21.8], [-14.565, -4.227, 21.8], [-7.909, -0.932, 21.8], [-4.05, 1.996, 21.8], [-11.767, -3.861, 21.8], [-6.171, -3.129, 21.8], [-2.312, -0.2, 21.8], [-10.029, -6.057, 21.8]]}, "run_times": ["search of a film's placings with PET-MAD (112 atoms): 62 s on 16 vCPUs (AMD EPYC).", "r²SCAN+rVV10 relaxation of a slab, 5 runs (48 to 112 atoms): 45 to 301 s each on 16 vCPUs (AMD EPYC, Intel Xeon)."]}